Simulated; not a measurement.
{"formula": "C2HCl5", "space_group": "P2_1/c", "property": "Bader charges", "method": {"name": "r²SCAN+rVV10, with Bader's analysis of the density", "program": "our DFT code", "known_error": "In our tests on over 100 crystals, our DFT code's and VASP's mean charges of an element differed by 0.01 e in the median, and by about 0.3 e at most, in perchlorates, where our DFT code's match a calculation with all the electrons."}, "notes": ["Sites are numbered by element in the order of the structure's list, and are given only where an element's atoms differ by 0.05 e or more.", "A Bader charge is not an oxidation state: in a salt it's usually smaller, and in an alloy it also counts how the atoms share the space.", "Our own script averages the atoms' charges, and gives any maximum of the density on a bond between two like atoms of a non-metal or metalloid to those atoms.", "The remaining notes are on the crystal's structure and ground state.", "In a crystal of molecules, the gap in r²SCAN+rVV10 was typically 35 to 45% narrower than by G₀W₀ in our tests."], "values": {"mean_charges_e": {"C": 0.34, "H": 0.16, "Cl": -0.17}, "charges_of_unlike_sites_e": {"C1": 0.28, "C2": 0.4}, "mean_basin_volumes_Å3": {"C": 6.4, "H": 5.5, "Cl": 28.2}}, "structure": {"cell": {"a": 6.425, "b": 11.295, "c": 9.338, "beta": 108.82}, "sites": [["C", "4e", 0.1252, 0.1548, 0.2667], ["C", "4e", 0.3354, 0.165, 0.2209], ["H", "4e", 0.1478, 0.2076, 0.3683], ["Cl", "4e", 0.0771, 0.0065, 0.3085], ["Cl", "4e", 0.1055, 0.7114, 0.3779], ["Cl", "4e", 0.3087, 0.0856, 0.0528], ["Cl", "4e", 0.3838, 0.1824, 0.6961], ["Cl", "4e", 0.4392, 0.6084, 0.1291]], "relaxed_in": "r²SCAN+rVV10", "starting_structure": "a measured one from the Crystallography Open Database"}, "ground_state": {"method": "r²SCAN+rVV10", "program": "our DFT code", "energy_above_hull_meV_per_atom": 42, "magnetic_order": "none"}, "run_times": {"this_property": ["Our DFT code, r²SCAN+rVV10 single point with Bader charges (32 atoms, 60 k-points): 12 s on 16 vCPUs (AMD EPYC)."]}}